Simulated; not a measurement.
{"formula": "K2VCl4", "space_group": "I4/mmm", "property": "relaxed structure and formation energy", "method": {"name": "r²SCAN+U+rVV10 (U = 1 eV on V)", "program": "dft", "known_error": "On oxides and halides with a U in our tests, it missed measured formation enthalpies by 0.03 eV per atom and volumes by 2% on average. Its competing phases and elements may have used any of our builds. Put on one zero, their energies agreed within 0.13 meV per atom in nine of ten, but about one magnetic run in fifty ended in another state."}, "notes": ["A learned potential took the relaxation's first steps, and DFT finished it. No distortion of lower symmetry was looked for, except any that an order of spins or orbitals brings, so the crystal may be unstable against one.", "The hull is built from a list of measured and predicted phases of these elements, in the same method. Most of those were relaxed by a learned potential and then loosely by DFT, which in a few left the potential's cell as it was.", "The energies of the metals with a U, and of O₂, F₂ and Cl₂, each have a shift that is fitted to measured formation enthalpies.", "A label such as Cl1 counts that element's sites, in the structure's order.", "The formation energy is relative to bcc K, V's fitted energy and Cl₂'s fitted energy.", "Our list of phases has no other structure of this formula, so none was compared.", "Its gap is called direct or indirect in the zone of the magnetic cell, which is twice as large as the crystal's primitive cell and folds its bands.", "In our tests on five chlorides and bromides, the gap in r²SCAN with a U was up to 1.5 eV too narrow.", "r²SCAN+U+rVV10 can choose the wrong magnetic order, or give one to a crystal that really has none."], "structure": {"cell": {"a": 4.895, "c": 15.473}, "sites": [["K", "4e", 0, 0, 0.359], ["V", "2a", 0, 0, 0], ["Cl", "4c", 0, 0.5, 0], ["Cl", "4e", 0, 0, 0.1615]], "relaxed_in": "r²SCAN+U+rVV10 (U = 1 eV on V)", "before_relaxation": {"source": "a calculated one from the Alexandria database", "space_group": "I4/mmm", "cell": {"a": 4.963, "c": 15.687}, "sites": [["K", "4e", 0, 0, 0.3585], ["V", "2a", 0, 0, 0], ["Cl", "4c", 0, 0.5, 0], ["Cl", "4e", 0, 0, 0.159]]}}, "values": {"formation_energy_eV_per_atom": -1.974, "energy_above_hull_meV_per_atom": 24, "band_gap_eV": 2.89, "gap_is_direct": false, "least_direct_gap_eV": 2.94, "density_g_per_cm3": 2.43, "volume_Å3_per_atom": 26.48, "magnetic_order": "antiferromagnetic", "kind_of_order_is_decided_in_this_method": true, "net_moment_μB_per_formula_unit": 0.0, "dimensions_of_bonding": 3, "is_polar": false, "nearest_neighbours_Å": {"V–Cl": 2.45, "K–Cl": 3.05}, "neighbours": {"K": "9 Cl (1 at 3.05, 4 at 3.28 and 4 at 3.48 Å)", "V": "6 Cl (4 at 2.45 and 2 at 2.50 Å) [VCl₆ octahedron]", "Cl1": "2 V at 2.45 Å (180° apart) and 4 K at 3.28 Å", "Cl2": "1 V at 2.50 Å and 5 K (1 at 3.05 and 4 at 3.48 Å)"}, "lowest_mixture_of_other_formulas": [{"formula": "K4VCl6", "space_group": "R-3c", "share_of_atoms": 0.524, "formation_energy_eV_per_atom": -2.089, "structure_is_by_analogy": true}, {"formula": "KVCl3", "space_group": "Pnma", "share_of_atoms": 0.476, "formation_energy_eV_per_atom": -1.897, "structure_is_by_analogy": true}], "energy_above_that_mixture_meV_per_atom": 24}, "notes_on_the_results": {"notes": ["Through its 6 Cl, V shares corners with 4 V (V–Cl–V 180°). That count leaves out K.", "Occupations of the d shells' natural orbitals, out of 1 for each spin, with U = 1 eV on V: V, majority 0.99 × 3, 0.16, 0.15 and minority 0.13, 0.12, 0.04 × 3."]}, "run_times": {"relaxation_and_ground_state": ["The learned potential PET-OMat, first guess at the structure, which DFT may not use (7 atoms): 6 s on 4 vCPUs (AMD EPYC).", "r²SCAN+U+rVV10 single point, 7 runs (spin-polarised): from 7 s (7 atoms, 32 k-points, light settings) to 20 s (7 atoms, 243 k-points) on 4 vCPUs (Intel Xeon), summing to 82 s.", "r²SCAN+U+rVV10 single point (14 atoms, 120 k-points, spin-polarised): 13 s on 16 vCPUs (Intel Xeon).", "r²SCAN+U+rVV10 relaxation (7 atoms, 75 k-points, spin-polarised, 5 steps): 19 s on 4 vCPUs (Intel Xeon).", "r²SCAN+U+rVV10 relaxation (14 atoms, 36 k-points, spin-polarised, 4 steps): 8 s on 16 vCPUs (Intel Xeon).", "r²SCAN+U+rVV10 single point (7 atoms, 32 k-points, light settings): 22 s on 4 vCPUs (Intel Xeon).", "r²SCAN+U+rVV10 single point with band energies, 2 runs (14 atoms, 120 k-points, spin-polarised): 15 s (bands at 9 k-points) and 24 s (bands at 52 k-points) on 16 vCPUs (Intel Xeon).", "Together these used 25 vCPU-minutes."]}}